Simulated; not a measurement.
{"property": "capture of carriers at a defect's level", "host": "4H-SiC", "formula": "SiC", "space_group": "P6_3mc", "defect": "B on a site of C next to an interstitial O", "symbol": "B_C–O_i", "level": "(0/-1)", "lies_on": "the hexagonal site of C", "method": "Every value is calculated by DFT, and not measured, in our plane-wave PAW DFT code. Each is under its method's name: the screened hybrid HSE06; DD-r²SCAN, which is r²SCAN with a share of 1/ε∞ = 0.151 of unscreened exact exchange; the middle-range hybrid HISS; or plain r²SCAN, whose gap is too narrow. The cell has 160 sites, on r²SCAN's lattice, with a shifted 2×2×2 k-mesh and smooth cutoffs centred on 510 eV (HSE06 and HISS) and 540 eV (DD-r²SCAN and r²SCAN). Each charge's start came from a search of many sites, shapes and spins in r²SCAN and HSE06, on an earlier build. HSE06 relaxed those starts. To find two states that a downhill path joins, one charge's structure is then given the other charge and relaxed. Each method relaxed both states at those spins, and followed each along the line through the minima, with closed shells kept unpolarised. Lower electronic states were searched for at both minima's structures, and not at the other points. The points take a looser SCF tolerance than the default, which moved a test's energy by under 0.2 meV. Where the carrier leaves its orbital on the defect, the difference of the two curves is extended as a straight line. Levels have Kumagai and Oba's correction (Phys. Rev. B 89, 195205), and count from that method's own band edges. The ions beyond the cell are added, as a second vibration that a point charge displaces, to the relaxation energies, Huang–Rhys factors, light, barriers and cross-sections. Cross-sections follow Alkauskas, Yan and Van de Walle (Phys. Rev. B 90, 075202), on each method's anharmonic curves. All take HSE06's electron–phonon coupling with the bands within 26 meV of the edge, uncorrected for the cell's charge, and a point charge's Sommerfeld factor at HSE06's harmonic mean mass. That analysis is by our own code. There is no spin–orbit coupling, dispersion term, vibrational entropy or narrowing of the gap by vibrations.", "lab_check": {"result": "This kind missed most of the marks that were set before it was compared with measurements. Only its levels passed. The figures are HSE06's, mostly for Si, Ge and GaN, and no gate oxide or silicon nitride was checked.", "levels": "Passed in HSE06 and DD-r²SCAN, and missed in the other two. 55 of 57 were found, and missed by 0.13 eV on average (10% of the gap), and by up to 0.67. DD-r²SCAN's missed by 0.13, HISS's by 0.18 and r²SCAN's by 0.28. Differences within a host missed by 0.14 eV, which is 90% of their mean size, though those over 0.2 eV had the right sign in 93% of pairs. The only three in oxides (Ga₂O₃ and ZnO) were all about 0.4 eV too shallow (34 to 71% of their depth). HSE06's gaps of GaN and AlN are 8% too narrow, and the other hybrids' 5 to 16% too wide. Oxides' gaps may be further off.", "relaxation_energies": "Missed. 20 were too large by 0.17 eV on average (53% of the measured mean), as an offset and not a factor, and the other hybrids' were larger still. In GaN about 0.07 eV of that comes from how the measured ones are defined. Changes within a host were good to 28%, and those over 0.1 eV had the right sign in 96% of pairs. Ten phonon energies were 37% too low, largely as they leave out the ions beyond the cell.", "light": "Missed. All 16 energies were too low, by 0.45 eV on average (17%; DD-r²SCAN's missed by 12% and HISS's by 11%) and by up to 1.3 in ZnO, though changes over 0.2 eV within a host all had the right sign. Ten widths in GaN were within 11% on average, but their order was unreliable.", "cross_sections": "Missed badly. 30 of 44 got a value. The 16 that release under three times their relaxation energy were off by a median factor of 10, and by up to 10⁵. The other 14 were off by a median factor of about 6,000, and by up to 10¹⁰ or more, nearly all too low, as were all 7 at attractive centres.", "barriers": "Missed. The cross-sections' own had a value for only 11, which missed by 0.02 eV on average, or as much as their size. Of the 16 classical barriers on the curves, 8 were under 0.1 eV, and the rest were 0.12 to 2.3 eV. So a high barrier or a small cross-section here doesn't show that the real capture is slow."}, "known_error": "A random sample, of 69 levels of 25 defects, was repeated in HSE06 in a cell about twice as large, at one k-point. In gaps over 2 eV the levels moved by 0.3% of the gap on average, the relaxation energies by 1.5% of their mean and the barriers by 5% of theirs. In narrower gaps those were 1.3%, 7% and 27%, the last mostly in a few cases. Cross-sections typically moved under twofold, but at worst by over 10⁵ (in Ge). By the later, fuller set of those repeats, about one in nine distances between the minima, and one in seven Huang–Rhys factors, moved by 10% or more. Searching 26 crossings in all coordinates changed their barriers by about 20% of their mean, and lowered 5 by over 0.1 eV. In a small cell, VASP's HSE06 repeated 172 sums of the two relaxation energies to 0.3% of their mean in the wider gaps, and to 0.5% in the narrower. In one more it ended in another electronic state, and was 55% higher. A barrier that rests on an extended curve is rough. Searching 61 defects again, with three times the random moves, found a lower state at 7 of their 183 stable charges (4%).", "definitions": "Q is the mass-weighted distance along the straight line from the higher charge's minimum (x = 0) to the lower's (x = 1). A charge's relaxation energy is its energy at the other's structure above its own minimum. Its phonon energy is from the cell's curvature along Q about that minimum, and its Huang–Rhys factor counts the phonons in its relaxation. A barrier on the curves is the least classical energy at which the two states meet, with the carrier at its band's edge. Tunnelling or a crossing off the line can make a real activation energy far lower, and a repulsive centre's field adds to it. Marcus's is (released − λ)²/4λ, for the mean relaxation energy λ, where the two are within twofold. A capture is inverted if it releases more than the final charge's relaxation energy. Light's energies are vertical ones, between the level and that band's edge. They're given where they lie in the gap and both charges keep the carrier on the defect, and don't show that it glows. A width is at half height, for a Gaussian. It takes one vibration along the line for all those in the cell, and so is narrower than they would give wherever soft and stiff ones both take part. A cross-section is for direct capture by many phonons alone, into one final structure, and is the coefficient over √(3kT/m), with the density-of-states mass. It leaves out capture through excited or hydrogen-like states, other vibrations, Auger capture and light, so a real one can be far larger. The carrier is taken to be in its band, though many oxides trap holes by themselves. A host's atom between the sites, with an empty site beside it, has sometimes just swung aside by about 1 Å, with its bonds whole. A small v is a vacancy.", "notes_with_values_in_HSE06_unless_they_name_another_method": ["Some of these results are doubtful; see the notes after them."], "band_gap_eV": {"HSE06": 3.14, "DD-r²SCAN": 3.5, "HISS": 3.68, "r²SCAN": 2.61}, "level_above_valence_band_eV": {"HSE06": 1.91, "DD-r²SCAN": 2.13, "HISS": 2.27, "r²SCAN": 1.58}, "distance_between_the_minima_u½Å": {"HSE06": 1.74, "DD-r²SCAN": 1.78, "HISS": 1.79, "r²SCAN": 1.75}, "longest_move_of_an_atom_Å": {"HSE06": 0.16, "DD-r²SCAN": 0.17, "HISS": 0.17, "r²SCAN": 0.16}, "part_of_each_relaxation_energy_from_ions_beyond_the_cell_eV": 0.09, "states": [{"charge": 0, "net_spin_μB": 1, "structure_in_HSE06": "One O lies 0.97 Å from a 4-fold site of C, with 1 B at 1.40 Å and 2 Si at 1.62 to 1.86 Å. One B lies 0.44 Å from a 4-fold site of C, with 1 O at 1.40 Å and 3 Si at 1.89 to 2.09 Å. Those two atoms are 1.40 Å apart.", "relaxation_energy_eV": {"HSE06": 0.74, "DD-r²SCAN": 0.78, "HISS": 0.84, "r²SCAN": 0.71}, "phonon_energy_meV": {"HSE06": 40, "DD-r²SCAN": 41, "HISS": 42, "r²SCAN": 40}, "Huang_Rhys_factor": {"HSE06": 17.0, "DD-r²SCAN": 18.0, "HISS": 19.0, "r²SCAN": 16.0}}, {"charge": -1, "net_spin_μB": 0, "structure_in_HSE06": "One O lies between the sites, with 1 B at 1.41 Å and 2 Si at 1.56 to 2.08 Å. One B lies 0.42 Å from a 4-fold site of C, with 1 O at 1.41 Å and 3 Si at 1.88 to 1.90 Å. Those two atoms are 1.41 Å apart.", "relaxation_energy_eV": {"HSE06": 0.85, "DD-r²SCAN": 0.89, "HISS": 0.96, "r²SCAN": 0.82}, "phonon_energy_meV": {"HSE06": 52, "DD-r²SCAN": 52, "HISS": 54, "r²SCAN": 51}, "Huang_Rhys_factor": {"HSE06": 15.0, "DD-r²SCAN": 16.0, "HISS": 17.0, "r²SCAN": 15.0}}], "electron_capture": {"reaction": "B_C–O_i(0) + e⁻ → B_C–O_i(-1)", "centre": "neutral", "energy_released_eV": {"HSE06": 1.23, "DD-r²SCAN": 1.38, "HISS": 1.41, "r²SCAN": 1.03}, "barrier_on_the_curves_eV": {"HSE06": 0.05, "DD-r²SCAN": 0.08, "HISS": 0.06, "r²SCAN": 0.02}, "Marcus's_barrier_eV": {"HSE06": 0.06, "DD-r²SCAN": 0.09, "HISS": 0.07, "r²SCAN": 0.02}, "emitted_light_eV": {"HSE06": 0.38, "DD-r²SCAN": 0.49, "HISS": 0.46, "r²SCAN": 0.21}, "absorbed_light_that_frees_the_carrier_eV": {"HSE06": 1.97, "DD-r²SCAN": 2.16, "HISS": 2.25, "r²SCAN": 1.74}, "direct_multiphonon_cross_section_at_300_K_cm²": {"HSE06": 9.9e-16, "DD-r²SCAN": 5e-16, "HISS": 7.3e-16, "r²SCAN": 2.2e-15}, "its_range_among_the_hybrids_in_decades": 0.3, "in_HSE06": {"coupling_eV_per_u½Å": 0.025, "coupling_taken_at": "B_C–O_i(-1)", "Sommerfeld_factor_at_300_K": 1.0, "coefficient_at_300_K_cm³_per_s": 2e-08, "cross_section_cm²": {"150 K": 1.1e-15, "450 K": 1e-15}, "its_activation_energy_near_300_K_eV": 0.0}}, "hole_capture": {"reaction": "B_C–O_i(-1) + h⁺ → B_C–O_i(0)", "centre": "attractive", "energy_released_eV": {"HSE06": 1.91, "DD-r²SCAN": 2.13, "HISS": 2.27, "r²SCAN": 1.58}, "barrier_rests_on_an_extended_curve_in": "HSE06, DD-r²SCAN, HISS and r²SCAN", "Marcus's_barrier_eV": {"HSE06": 0.39, "DD-r²SCAN": 0.5, "HISS": 0.52, "r²SCAN": 0.22}, "emitted_light_eV": {"HSE06": 1.17, "DD-r²SCAN": 1.34, "HISS": 1.43, "r²SCAN": 0.87}, "its_width_at_0_K_eV": {"HSE06": 0.44, "DD-r²SCAN": 0.45, "HISS": 0.47, "r²SCAN": 0.42}, "absorbed_light_that_frees_the_carrier_eV": {"HSE06": 2.76, "DD-r²SCAN": 3.01, "HISS": 3.22, "r²SCAN": 2.4}, "doubts_on_the_cross_section": "An attractive centre often captures much faster through its hydrogen-like states.", "direct_multiphonon_cross_section_at_300_K_cm²": {"HSE06": 7.3e-18, "DD-r²SCAN": 6.8e-19, "HISS": 3.8e-19, "r²SCAN": 3.2e-16}, "its_range_among_the_hybrids_in_decades": 1.3, "in_HSE06": {"coupling_eV_per_u½Å": 0.042, "coupling_taken_at": "B_C–O_i(0)", "Sommerfeld_factor_at_300_K": 13.0, "coefficient_at_300_K_cm³_per_s": 6.7e-11, "cross_section_cm²": {"150 K": 6.2e-18, "450 K": 1.5e-17}, "its_activation_energy_near_300_K_eV": 0.03}}, "agreement_between_methods": {"the_level_lies": {"in the gap's upper half": "HSE06, DD-r²SCAN, HISS and r²SCAN"}, "the_lower_barrier_on_the_curves_is": {"the electron's": "HSE06, DD-r²SCAN, HISS and r²SCAN"}, "the_electron's_capture_is": {"inverted": "HSE06, DD-r²SCAN, HISS and r²SCAN"}, "the_hole's_capture_is": {"inverted": "HSE06, DD-r²SCAN, HISS and r²SCAN"}, "range_of_λ_among_the_hybrids_as_percent_of_its_mean": 12}, "atoms_in_HSE06": {"orbital_that_takes_the_carrier": "By Löwdin's projections at x = 0.5 and one k-point, which can make like atoms differ, it has 37% on B1 (mostly p), 15% on Si2 (mostly p), 10% on C4 (mostly p) and 10% on O1 (mostly p), and 5% on the half of the atoms that is furthest from the defect.", "bonds_and_near_distances_that_change_most_Å_from_0_to_-1": ["Si2–O1 1.858 → 2.080", "Si2–B1 2.093 → 1.899", "Si1–O1 1.624 → 1.560", "Si5–C4 1.883 → 1.824", "Si2–C2 1.862 → 1.915", "Si2–C3 1.860 → 1.912"], "columns": "atom | place at x = 0, in Å from the defect's middle | move to x = 1, in Å | moments at x = 0 and 1, in μB | Bader charges likewise", "nearest_atoms": ["B1 | -0.01 -0.41 0.56 | 0.01 0.15 0.02 | 0.29 0.00 | -0.90 -1.49", "O1 | 0.01 0.41 -0.56 | 0.06 -0.07 -0.13 | 0.12 0.00 | -1.86 -1.70", "Si1 | -0.01 -0.11 -2.10 | 0.01 -0.04 -0.07 | 0.02 0.00 | 2.97 2.98", "Si2 | 0.00 1.66 0.81 | 0.00 -0.07 0.15 | 0.16 0.00 | 2.77 2.74", "Si3 | 1.67 -1.21 0.92 | -0.06 0.03 -0.01 | 0.04 0.00 | 2.75 2.71", "Si4 | -1.68 -1.21 0.92 | 0.07 0.04 -0.02 | 0.04 0.00 | 2.75 2.70", "C1 | -0.01 1.68 -2.56 | 0.00 -0.01 -0.04 | 0.00 0.00 | -2.86 -2.85", "C2 | 1.54 2.47 0.15 | -0.02 -0.01 0.02 | 0.00 0.00 | -2.84 -2.83", "C3 | -1.55 2.46 0.15 | 0.02 -0.01 0.02 | 0.01 0.00 | -2.85 -2.83", "C4 | 0.00 1.56 2.71 | 0.00 0.07 0.12 | 0.10 0.00 | -2.80 -2.90", "Si5 | 0.00 3.34 3.33 | 0.00 0.04 0.05 | 0.03 0.00 | 2.85 2.87"]}, "curves_in_HSE06": {"columns": "x | Q in u½Å | the cell's energy in eV above its own minimum, of B_C–O_i(0) | of B_C–O_i(-1). Brackets mark a point that the curve leaves out, as one charge's electrons are changing their state there or before it, and a dash one that wasn't obtained.", "points": ["-2.11 | -3.67 | 2.681 | –", "-1.63 | -2.83 | 1.460 | (3.229)", "-1.05 | -1.82 | 0.587 | 2.270", "-0.48 | -0.83 | 0.127 | 1.432", "0.00 | 0.00 | 0.000 | 0.759", "0.25 | 0.44 | 0.038 | 0.458", "0.50 | 0.87 | 0.155 | 0.217", "0.75 | 1.31 | 0.358 | 0.058", "1.00 | 1.74 | 0.652 | 0.000", "1.40 | 2.43 | (1.239) | 0.165", "1.75 | 3.04 | – | 0.620", "2.10 | 3.65 | – | 1.414", "2.46 | 4.28 | – | 2.610"]}, "host_crystal": {"primitive_cell_Å": ["3.0779 0.0000 0.0000", "-1.5390 2.6655 0.0000", "0.0000 0.0000 10.0772"], "supercell_matrix": [[0, 4, 0], [2, -1, -1], [-5, -2, 0]], "nearest_image_Å": 12.3, "means_over_directions_in_r²SCAN": {"optical_permittivity": 6.64, "static_permittivity": 10.0, "mean_longitudinal_optical_phonon_meV": 121}, "masses_of_one_band_and_valley_in_HSE06": {"electron": {"density_of_states": 0.35, "harmonic_mean": 0.34}, "hole": {"density_of_states": 1.6, "harmonic_mean": 0.68}}}, "notes_on_the_results": {"notes_with_values_in_HSE06_unless_they_name_another_method": ["B_C–O_i(0) is never the lowest charge (a negative U), by at least 0.05 eV: +1 and -1 are equal at 1.82 eV from the valence band's edge, though their lowest states and its own aren't all on one kind of site.", "This B_C–O_i(-1) lies 0.13 eV above the lowest that was found at that charge, which lies on the quasi-cubic site of C. The level between the two charges' lowest states, which needs a change of site, is at 1.78 eV from the valence band's edge."]}, "run_times": ["HSE06 relaxation and search for lower electronic states in our DFT code, 4 runs (161 atoms): 27 to 40 s each on one H100.", "HSE06 in our DFT code: both charges' relaxations, the points of both curves, and the searches for lower electronic states (161 atoms): 202 s on one H100.", "HSE06 relaxation of the perfect supercell, and band edges in the primitive cell, in our DFT code (160 atoms): 17 s on one H200.", "HSE06 electron–phonon couplings with the band edges in our DFT code (161 atoms): 168 s on one H100.", "DD-r²SCAN in our DFT code: both charges' relaxations, the points of both curves, and the searches for lower electronic states (161 atoms): 279 s on one H100.", "DD-r²SCAN relaxation of the perfect supercell, and band edges in the primitive cell, in our DFT code (160 atoms): 22 s on one H200.", "HISS in our DFT code: both charges' relaxations, the points of both curves, and the searches for lower electronic states (161 atoms): 323 s on one H100.", "HISS relaxation of the perfect supercell, and band edges in the primitive cell, in our DFT code (160 atoms): 24 s on one H200.", "r²SCAN in our DFT code: both charges' relaxations, the points of both curves, and the searches for lower electronic states (161 atoms): 1,393 s on 32 vCPUs (AMD EPYC 9755).", "r²SCAN relaxation of the perfect supercell, and band edges in the primitive cell, in our DFT code (160 atoms): 27 s on 32 vCPUs (AMD EPYC)."]}